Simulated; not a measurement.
{"formula": "Si3N4", "crystal": "β-Si3N4", "space_group": "P6_3/m", "property": "how much a point defect lowers the lattice thermal conductivity", "of": {"defect": "Mg between the atoms", "charge": 2, "unpaired_electrons": 0, "masses_amu": {"Mg": 24.3}, "1e20_per_cm3_as_percent_of_the_atoms": 0.1}, "series": ["Defects between the atoms in β-Si3N4, at a charge of +2, as scatterers of heat", "Mg between the atoms in β-Si3N4, at each charge, as a scatterer of heat", "Mg between the atoms in different crystals, at a charge of +2, as a scatterer of heat"], "method": {"programs": "VASP 6.6.1 for the forces, phono3py 4.13 for three-phonon scattering and the Boltzmann equation, FourPhonon 1.3 for four-phonon scattering, and our own scripts for the sum over the three lowest branches, isotope scattering (by Tamura's formula), relaxations, force constants and T-matrix", "steps": ["The defect's spin and starting structure were taken from a separate search of ours in VASP, among several structures. By that search's energies in r²SCAN, set against HSE06's band edges, this is its stable charge for Fermi levels from 0 to 3.96 eV above the valence-band top, in a gap of 5.77 eV.", "It was relaxed in r²SCAN in supercells of 84 and 210 sites, and from r²SCAN's structure in HSE06 and in PBEsol in 84, each at that method's own lattice constants, in a uniform background charge. Its distances and stretching constants are given for the large supercell in r²SCAN, and for the small one in the other two.", "In each of those, force constants were calculated for the guest and its first neighbours, and for any far-moved or spin-bearing atoms and their neighbours, by moves of ±0.02 Å, with symmetry used for equivalent atoms. In r²SCAN's small supercell that was done for the nearest 19 atoms, out to about the second neighbours, and every method takes the outer ones' part from there. HSE06 and PBEsol take the change from the small supercell to the large one from r²SCAN. Further out, to about 9 Å, the change in the force constants comes from the defect's strain and the pure crystal's third-order constants.", "Each phonon's rate of scattering is the T-matrix's, which holds to all orders for one defect in an endless crystal (after Mingo and others, 2010). It's averaged over the defect's orientations, multiplied by the concentration, and added to the phonon's other rates. A rate that is given for a frequency is a weighted mean over the phonons within about 12% of it, each scaled to it as the fourth power (or within about 20% and as the square, for the pure crystal's). So near a sharp resonance it can be far from the rate at that very frequency. Mass and bonds interfere, so their separate parts don't add up to the whole. A resonance here is a frequency at which one scattering channel's phase shift rises through an odd multiple of π/2, where that channel scatters as strongly as it can. It may be sharp or very broad, and is counted only if the shift goes on by at least 0.1π before it falls back. The shifts are found with the crystal's spectrum smoothed over about 0.2% of its highest frequency, so a resonance that needs a sharper feature of that spectrum, such as a flat band's edge, isn't counted. In 200 tests on coarser grids of frequencies and wavevectors, 96% gave the same result within 3%. In the others the lowest resonance moved by up to 60%, or was found on only one grid.", "The pure crystal was relaxed in each method, at 0 K and with no thermal expansion. HSE06's was relaxed in r²SCAN with the hybrid's change in the forces and stress added, as found in a supercell of 84 atoms.", "Its harmonic force constants come from moving each atom by ±0.02 Å, in r²SCAN in a supercell of 210 atoms. HSE06's and PBEsol's are those, plus the method's own difference from r²SCAN in 84 atoms. Each supercell has one k-point, away from Γ, and a cutoff of 420 eV. The dipoles' long-range part has VASP's Born charges in PBEsol, and the electronic permittivity in r²SCAN from our DFT code. It's multiplied by 1.01 in HSE06 and 0.93 in PBEsol, as fitted to their distant force constants.", "Its third- and fourth-order constants were fitted to the forces in small, randomly shaken supercells, in r²SCAN and in PBEsol. HSE06 has no fit of its own. It takes r²SCAN's, with the third order multiplied by 1.01, the ratio of the two methods' cubic forces in one shaken supercell.", "The conductivity is the lattice's alone, with three-phonon, four-phonon and natural isotope scattering, and is a mean over directions unless one is named. Relaxation times were summed over a mesh of 1,701 wavevectors, except in the three lowest branches, which our own script summed over 6,000 distinct ones that crowd towards Γ. There the three- and four-phonon rates are interpolated, with the three-phonon ones near Γ calculated on meshes two and four times as fine. For longer waves than were calculated, both are taken to fall as the square of the frequency. What the full solution of the Boltzmann equation adds to the relaxation times' result was taken from a mesh of 275 wavevectors, and the tunnelling between branches was added."], "known_error": "This method missed our pass mark against measurements at 300 K. For 11 impurities that give few free carriers, r²SCAN's added thermal resistivity is typically off by a factor of 1.6, either way, where the mark was 1.5. The worst three are off by 2.5 to 3, and the conductivity itself typically by 22%. Of 21 pairs of their samples that differ clearly, 15 are in the right order. A twelfth impurity gave no result. No interstitial is in that check. It's much worse for dopants that give free carriers. For five in Si, 3C-SiC and GaN, the measured added resistivity is typically four times r²SCAN's, and can be far more, probably because the carriers' own scattering is left out. So these values aren't those of a crystal with that many free carriers. The change in the force constants is cut off beyond the nearest atoms, in every method alike. Against r²SCAN's own forces for a frozen sound wave, on ten dopants, that put the bonds' part of the scattering off by about 10% in the middle of the acoustic band, and by a typical factor of 1.5 (2.7 at worst) at the lowest frequencies tested, either way. Against published calculations of 12 defects, r²SCAN's added resistivity is within 40% for nine. For three shallow dopants it's about two to four times smaller than theirs, which we haven't explained."}, "results": {"r²SCAN": {"mean_conductivity_at_300_K_without_free_carriers_W_per_m_K": {"pure": 208, "1e17 per cm³": 208, "1e18 per cm³": 207, "1e19 per cm³": 196, "1e20 per cm³": 148, "1e21 per cm³": 64.9}, "defects_per_cm3_that_lower_it_by": {"a tenth": 2e+19, "half": 3.2e+20}, "with_1e20_defects_per_cm3": {"fall_at_300_K_percent": 29, "added_thermal_resistivity_at_300_K_m_K_per_kW": 2.0, "conductivity_at_300_K_with_part_of_the_scattering_W_per_m_K": {"the change of the bonds alone, as if the guest had no mass": 163}, "other_conductivities_W_per_m_K": {"across c, at 300 K": {"pure": 143, "with_defects": 105}, "along c, at 300 K": {"pure": 337, "with_defects": 232}, "at 200 K": {"pure": 395, "with_defects": 230}, "at 400 K": {"pure": 137, "with_defects": 107}, "at 600 K": {"pure": 80.8, "with_defects": 68.9}, "with boundaries that limit free paths to 20 nm, at 300 K": {"pure": 25.1, "with_defects": 21.9}, "with boundaries that limit free paths to 100 nm, at 300 K": {"pure": 66.8, "with_defects": 51.1}, "with boundaries that limit free paths to 1000 nm, at 300 K": {"pure": 143, "with_defects": 98.6}}, "below_which_half_of_the_heat_is_carried_by_relaxation_times_at_300_K": {"frequency_THz": {"pure": 5.0}, "free_path_nm": {"pure": 260}}, "mean_scattering_rates_of_phonons_at_300_K_per_ns": {"2 THz": {"by_the_defects": 0.6, "by_their_bonds_alone": 0.49, "in_the_pure_crystal": 5.8}, "3 THz": {"by_the_defects": 46, "by_their_bonds_alone": 5.6, "in_the_pure_crystal": 13}, "4 THz": {"by_the_defects": 6.4, "by_their_bonds_alone": 5.4, "in_the_pure_crystal": 17}, "6 THz": {"by_the_defects": 35, "by_their_bonds_alone": 14, "in_the_pure_crystal": 37}, "8 THz": {"by_the_defects": 66, "by_their_bonds_alone": 37, "in_the_pure_crystal": 52}, "12 THz": {"by_the_defects": 36, "by_their_bonds_alone": 50, "in_the_pure_crystal": 86}}}, "lowest_resonance": {"frequency_THz": 3.0}, "the_guest's_neighbours": [{"to": "6 N", "distance_Å": 2.38, "stretching_constant_eV_per_Å2": -0.7}], "principal_stiffnesses_against_moving_that_atom_alone_eV_per_Å2": {"Mg": [1.9, 6.9, 6.9]}}, "HSE06": {"mean_conductivity_at_300_K_without_free_carriers_W_per_m_K": {"pure": 207, "1e17 per cm³": 207, "1e18 per cm³": 206, "1e19 per cm³": 195, "1e20 per cm³": 146, "1e21 per cm³": 64.3}, "defects_per_cm3_that_lower_it_by": {"a tenth": 2e+19, "half": 3.2e+20}, "with_1e20_defects_per_cm3": {"fall_at_300_K_percent": 29, "added_thermal_resistivity_at_300_K_m_K_per_kW": 2.0, "conductivity_at_300_K_with_part_of_the_scattering_W_per_m_K": {"the change of the bonds alone, as if the guest had no mass": 162}, "other_conductivities_W_per_m_K": {"across c, at 300 K": {"pure": 143, "with_defects": 105}, "along c, at 300 K": {"pure": 336, "with_defects": 230}, "at 200 K": {"pure": 391, "with_defects": 227}, "at 400 K": {"pure": 137, "with_defects": 107}, "at 600 K": {"pure": 81.0, "with_defects": 68.9}, "with boundaries that limit free paths to 20 nm, at 300 K": {"pure": 25.3, "with_defects": 22.1}, "with boundaries that limit free paths to 100 nm, at 300 K": {"pure": 67.2, "with_defects": 51.3}, "with boundaries that limit free paths to 1000 nm, at 300 K": {"pure": 143, "with_defects": 98.3}}, "below_which_half_of_the_heat_is_carried_by_relaxation_times_at_300_K": {"frequency_THz": {"pure": 5.0}, "free_path_nm": {"pure": 260}}, "mean_scattering_rates_of_phonons_at_300_K_per_ns": {"2 THz": {"by_the_defects": 0.6, "by_their_bonds_alone": 0.48, "in_the_pure_crystal": 6.0}, "3 THz": {"by_the_defects": 48, "by_their_bonds_alone": 5.6, "in_the_pure_crystal": 13}, "4 THz": {"by_the_defects": 6.6, "by_their_bonds_alone": 5.5, "in_the_pure_crystal": 17}, "6 THz": {"by_the_defects": 34, "by_their_bonds_alone": 14, "in_the_pure_crystal": 37}, "8 THz": {"by_the_defects": 68, "by_their_bonds_alone": 37, "in_the_pure_crystal": 53}, "12 THz": {"by_the_defects": 36, "by_their_bonds_alone": 51, "in_the_pure_crystal": 86}}}, "lowest_resonance": {"frequency_THz": 3.0}, "the_guest's_neighbours": [{"to": "6 N", "distance_Å": 2.38, "stretching_constant_eV_per_Å2": -0.8}], "principal_stiffnesses_against_moving_that_atom_alone_eV_per_Å2": {"Mg": [1.9, 6.9, 6.9]}}, "PBEsol": {"mean_conductivity_at_300_K_without_free_carriers_W_per_m_K": {"pure": 165, "1e17 per cm³": 165, "1e18 per cm³": 164, "1e19 per cm³": 156, "1e20 per cm³": 118, "1e21 per cm³": 51.4}, "defects_per_cm3_that_lower_it_by": {"a tenth": 2.1e+19, "half": 3.3e+20}, "with_1e20_defects_per_cm3": {"fall_at_300_K_percent": 29, "added_thermal_resistivity_at_300_K_m_K_per_kW": 2.4, "conductivity_at_300_K_with_part_of_the_scattering_W_per_m_K": {"the change of the bonds alone, as if the guest had no mass": 129}, "other_conductivities_W_per_m_K": {"across c, at 300 K": {"pure": 113, "with_defects": 83.5}, "along c, at 300 K": {"pure": 267, "with_defects": 186}, "at 200 K": {"pure": 306, "with_defects": 180}, "at 400 K": {"pure": 110, "with_defects": 86.3}, "at 600 K": {"pure": 65.5, "with_defects": 56.0}, "with boundaries that limit free paths to 20 nm, at 300 K": {"pure": 23.3, "with_defects": 20.2}, "with boundaries that limit free paths to 100 nm, at 300 K": {"pure": 59.0, "with_defects": 45.1}, "with boundaries that limit free paths to 1000 nm, at 300 K": {"pure": 118, "with_defects": 82.5}}, "below_which_half_of_the_heat_is_carried_by_relaxation_times_at_300_K": {"frequency_THz": {"pure": 4.9}, "free_path_nm": {"pure": 210}}, "mean_scattering_rates_of_phonons_at_300_K_per_ns": {"2 THz": {"by_the_defects": 0.95, "by_their_bonds_alone": 0.8, "in_the_pure_crystal": 7.8}, "3 THz": {"by_the_defects": 40, "by_their_bonds_alone": 6.7, "in_the_pure_crystal": 17}, "4 THz": {"by_the_defects": 7.4, "by_their_bonds_alone": 6.2, "in_the_pure_crystal": 21}, "6 THz": {"by_the_defects": 40, "by_their_bonds_alone": 20, "in_the_pure_crystal": 45}, "8 THz": {"by_the_defects": 78, "by_their_bonds_alone": 39, "in_the_pure_crystal": 66}, "12 THz": {"by_the_defects": 43, "by_their_bonds_alone": 58, "in_the_pure_crystal": 110}}}, "lowest_resonance": {"frequency_THz": 2.9}, "the_guest's_neighbours": [{"to": "6 N", "distance_Å": 2.39, "stretching_constant_eV_per_Å2": -0.7}], "principal_stiffnesses_against_moving_that_atom_alone_eV_per_Å2": {"Mg": [1.7, 6.6, 6.6]}}}, "agreement": "At 300 K, 1e20 of these defects per cm³ lower the mean conductivity by 29% in r²SCAN, 29% in HSE06 and 29% in PBEsol. So the methods roughly agree on the added resistivity, whose largest value is 1.24 times the smallest. The lowest resonance is at 3.0 THz in r²SCAN, 3.0 THz in HSE06 and 2.9 THz in PBEsol.", "structure": {"host": {"cell_in_Å": {"r²SCAN": {"a": 7.605, "c": 2.906}, "HSE06": {"a": 7.598, "c": 2.902}, "PBEsol": {"a": 7.626, "c": 2.911}}, "sites_in_r²SCAN": [["Si", "6h", 0.1754, 0.406, 0.25], ["N", "2c", 0.3333, 0.6667, 0.25], ["N", "6h", 0.3303, 0.299, 0.25]], "starting_structure": "a measured one from the Crystallography Open Database"}, "the_guest's_place_in_r²SCAN_as_fractions_of_the_cell": [0.0, 0.0, 0.0], "nearby_atoms_in_r²SCAN_in_Å_from_the_guest_with_x_along_a_and_y_in_the_plane_of_a_and_b": [["Mg", 0.0, 0.0, 0.0], ["N", 0.96, -2.06, 0.72], ["N", 1.3, 1.86, 0.72], ["N", -2.26, 0.2, 0.72], ["N", -1.3, -1.86, -0.71], ["N", -0.96, 2.06, -0.71], ["N", 2.26, -0.2, -0.71], ["Si", -2.25, -1.57, 0.75], ["Si", -0.23, 2.73, 0.75], ["Si", 2.48, -1.17, 0.75], ["Si", 0.23, -2.73, -0.75], ["Si", 2.25, 1.57, -0.75], ["Si", -2.48, 1.17, -0.75], ["N", 1.01, -2.18, -2.18], ["N", 1.38, 1.97, -2.18], ["N", -2.39, 0.21, -2.18], ["N", -1.38, -1.97, 2.18], ["N", -1.01, 2.18, 2.18], ["N", 2.39, -0.21, 2.18]]}, "notes": {"on all the methods": ["These values are for this defect alone, spread at random, with no clusters or precipitates. The higher concentrations may be far more than the crystal can dissolve.", "A charged defect comes with free carriers or with other defects that balance its charge, and their own scattering is left out, as is any heat that carriers conduct. For a shallow dopant, the free carriers can scatter more than the dopant does.", "The charge's pull on the ions is included only within the supercell. In 16 tests in r²SCAN, carrying it on to 11 Å by Coulomb's law typically raised the added resistivity by about 10% (from −4 to +21%), so it's probably a little low here, unless other charges screen that pull. The rates at the lowest frequencies typically rose by half, and at most nearly threefold, while some others fell. In 56 more tests it moved the lowest resonance by over 10% in about a tenth, and at most by a factor of two.", "Spin–orbit coupling is left out.", "In r²SCAN, the added resistivity at 1e20 per cm³ changes by 0.84% without the finest mesh of wavevectors, by relaxation times, and by 12% if the second neighbours' own force constants come from the strain alone.", "Our conductivity of pure β-Si3N4 is about twice the measured one in r²SCAN and HSE06, and 1.5 times in PBEsol. Li and others (1999) found 69 W/(m K) across c and 180 along it, in single grains of a ceramic, and Tatsumi, Togo and Tanaka (arXiv:1612.08480), who quote that, calculated nearly the same. We haven't explained the gap, though fresh force constants in PBEsol gave our own value again within 5%. So our conductivities, and the shares by which defects lower them, may be much too high.", "The pure crystal's own force constants and scattering rates were calculated once beforehand, in 600 core-hours, which the runs below leave out.", "VASP prints its BRMIX warning once in a charged cell's first, rough run, since that starts from neutral atoms' density. That one is harmless."], "on r²SCAN": ["The guest is held so loosely that it would move by 0.16 Å (root mean square) along its softest direction at 300 K, against 0.07 Å in the pure crystal. Harmonic force constants describe that poorly, so these values are rough."], "on HSE06": ["The guest is held so loosely that it would move by 0.17 Å (root mean square) along its softest direction at 300 K, against 0.07 Å in the pure crystal. Harmonic force constants describe that poorly, so these values are rough."], "on PBEsol": ["The guest is held so loosely that it would move by 0.17 Å (root mean square) along its softest direction at 300 K, against 0.07 Å in the pure crystal. Harmonic force constants describe that poorly, so these values are rough."]}, "run_times": ["r²SCAN relaxation in VASP (85 atoms): 223 s on 16 vCPUs (Intel Xeon).", "r²SCAN force constants in VASP (85 atoms): 793 s on 16 vCPUs (Intel Xeon).", "the change in the force constants, and the supercell's stability, 4 runs: 2 to 3 s each on 4 vCPUs (AMD EPYC, Intel Xeon).", "r²SCAN relaxation in VASP (211 atoms): 748 s on 32 vCPUs (AMD EPYC).", "r²SCAN force constants in VASP, 2 runs (211 atoms): 1,374 to 2,094 s each on 32 vCPUs (AMD EPYC).", "the T-matrix, and the Boltzmann equation in phono3py, 3 runs: 120 to 168 s each on 16 vCPUs (AMD EPYC, Intel Xeon).", "the scattering's phase shifts, for any resonances, 3 runs: 65 to 91 s each on 16 vCPUs (AMD EPYC).", "HSE06 relaxation in VASP (85 atoms): 436 s on 16 vCPUs (AMD EPYC).", "HSE06 force constants in VASP (85 atoms): 1,182 s on 16 vCPUs (Intel Xeon).", "PBEsol relaxation in VASP (85 atoms): 105 s on 16 vCPUs (AMD EPYC).", "PBEsol force constants in VASP (85 atoms): 152 s on 16 vCPUs (AMD EPYC)."]}